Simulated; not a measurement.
{"formula": "BaCu2Al9", "space_group": "I4_1/amd", "property": "Bader charges", "method": {"name": "r²SCAN, with Bader's analysis of the density", "program": "our DFT code", "known_error": "In our tests on over 100 crystals, our DFT code's and VASP's mean charges of an element differed by 0.01 e in the median, and by about 0.3 e at most, in perchlorates, where our DFT code's match a calculation with all the electrons."}, "notes": ["Sites are numbered by element in the order of the structure's list, and are given only where an element's atoms differ by 0.05 e or more.", "A Bader charge is not an oxidation state: in a salt it's usually smaller, and in an alloy it also counts how the atoms share the space.", "Our own script averages the atoms' charges, and gives any maximum of the density on a bond between two like atoms of a non-metal or metalloid to those atoms.", "Electrons between the atoms, as in an electride, count as an atom's unless the density has a maximum there."], "structure": {"origin_choice": 2, "cell": {"a": 10.809, "c": 7.215}, "sites": [["Ba", "4a", 0, 0.75, 0.125], ["Cu", "8d", 0, 0, 0.5], ["Al", "4b", 0, 0.25, 0.375], ["Al", "32i", 0.1246, 0.0491, 0.19]], "relaxed_in": "r²SCAN", "starting_structure": "a calculated one from the Alexandria database"}, "values": {"mean_charges_e": {"Ba": 1.07, "Cu": -1.55, "Al": 0.22}, "charges_of_unlike_sites_e": {"Al1": 0.32, "Al2": 0.21}, "mean_basin_volumes_Å3": {"Ba": 24.7, "Cu": 20.2, "Al": 16.2}}, "ground_state": {"method": "r²SCAN", "program": "our DFT code", "energy_above_hull_meV_per_atom": 64, "magnetic_order": "none"}, "run_times": {"this_property": ["Our DFT code, r²SCAN single point with Bader charges (24 atoms, 256 k-points): 23 s on 16 vCPUs (AMD EPYC)."]}}